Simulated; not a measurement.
{"formula": "K2(HCO3)F·H2O", "space_group": "P2_1/m", "property": "Bader charges", "method": {"name": "r²SCAN, with Bader's analysis of the density", "program": "our DFT code", "known_error": "In our tests on over 100 crystals, our DFT code's and VASP's mean charges of an element differed by 0.01 e in the median, and by about 0.3 e at most, in perchlorates, where our DFT code's match a calculation with all the electrons."}, "notes": ["Sites are numbered by element in the order of the structure's list, and are given only where an element's atoms differ by 0.05 e or more.", "A Bader charge is not an oxidation state: in a salt it's usually smaller, and in an alloy it also counts how the atoms share the space.", "Our own script averages the atoms' charges, and gives any maximum of the density on a bond between two like atoms of a non-metal or metalloid to those atoms.", "The remaining notes are on the crystal's structure and ground state.", "The gap in r²SCAN is typically 20 to 30% too narrow, by our tests."], "values": {"mean_charges_e": {"K": 0.89, "H": 0.64, "C": 2.34, "O": -1.3, "F": -0.84}, "charges_of_unlike_sites_e": {"O1": -1.29, "O2": -1.32, "O3": -1.25, "O4": -1.33}, "mean_basin_volumes_Å3": {"K": 19.8, "H": 1.6, "C": 3.6, "O": 18.5, "F": 16.6}}, "structure": {"cell": {"a": 5.431, "b": 7.152, "c": 7.443, "beta": 105.36}, "sites": [["K", "4f", 0.2048, 0.0033, 0.2657], ["H", "2e", 0.2881, 0.25, 0.8562], ["H", "2e", 0.291, 0.25, 0.6465], ["H", "2e", 0.6881, 0.25, 0.3901], ["C", "2e", 0.6902, 0.25, 0.1292], ["O", "2e", 0.1764, 0.25, 0.7279], ["O", "2e", 0.4503, 0.25, 0.0876], ["O", "2e", 0.8166, 0.25, 0.3141], ["O", "2e", 0.8313, 0.25, 0.0203], ["F", "2e", 0.5022, 0.25, 0.5103]], "relaxed_in": "r²SCAN", "starting_structure": "a measured one from the Crystallography Open Database"}, "ground_state": {"method": "r²SCAN", "program": "our DFT code", "energy_above_hull_meV_per_atom": 0, "magnetic_order": "none"}, "run_times": {"this_property": ["Our DFT code, r²SCAN single point with Bader charges (22 atoms, 144 k-points): 13 s on 16 vCPUs (AMD EPYC)."]}}